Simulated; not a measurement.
{"formula": "Mg3TiAu4", "space_group": "Pmmm", "property": "Bader charges", "method": {"name": "r²SCAN, with Bader's analysis of the density", "program": "our DFT code", "known_error": "In our tests on over 100 crystals, our DFT code's and VASP's mean charges of an element differed by 0.01 e in the median, and by about 0.3 e at most, in perchlorates, where our DFT code's match a calculation with all the electrons."}, "notes": ["Sites are numbered by element in the order of the structure's list, and are given only where an element's atoms differ by 0.05 e or more.", "A Bader charge is not an oxidation state: in a salt it's usually smaller, and in an alloy it also counts how the atoms share the space.", "Our own script averages the atoms' charges, and gives any maximum of the density on a bond between two like atoms of a non-metal or metalloid to those atoms.", "Electrons between the atoms, as in an electride, count as an atom's unless the density has a maximum there.", "The values leave out spin–orbit coupling.", "The remaining notes are on the crystal's structure and ground state.", "r²SCAN can give a metal moments that are too large, or that the real one lacks, and can choose the wrong order."], "caution": "The crystal's structure or ground state is in some doubt; see the notes after the results.", "structure": {"cell": {"a": 3.175, "b": 6.398, "c": 13.683}, "sites": [["Mg", "2m", 0, 0.2435, 0], ["Mg", "4u", 0, 0.2594, 0.2497], ["Ti", "2n", 0, 0.2263, 0.5], ["Au", "2s", 0.5, 0, 0.1282], ["Au", "2s", 0.5, 0, 0.3676], ["Au", "2t", 0.5, 0.5, 0.1194], ["Au", "2t", 0.5, 0.5, 0.386]], "relaxed_in": "r²SCAN", "starting_structure": "a calculated one from the Alexandria database"}, "values": {"mean_charges_e": {"Mg": 1.61, "Ti": 1.43, "Au": -1.57}, "charges_of_unlike_sites_e": {"Au1": -1.6, "Au2": -1.56, "Au3": -1.65, "Au4": -1.46}, "mean_basin_volumes_Å3": {"Mg": 5.7, "Ti": 10.7, "Au": 27.8}}, "ground_state": {"method": "r²SCAN", "program": "our DFT code", "energy_above_hull_meV_per_atom": 15, "magnetic_order": "antiferromagnetic", "kind_of_order_is_decided_in_this_method": false}, "notes_on_the_results": {"notes": ["The remaining notes are on the crystal's structure and ground state.", "The crystal's relaxation began in space group P4/mmm with 8 atoms in the primitive cell, and didn't keep that symmetry.", "The magnetic order is undecided, since the lowest states are too close to rank with confidence.", "Against the structure on which the magnetic orders were first compared, the lowest one's relaxation shifts atoms by up to 0.15 Å."]}, "run_times": {"this_property": ["Our DFT code, r²SCAN single point with Bader charges (32 atoms, 256 k-points, spin-polarised): 5.1 min on 16 vCPUs (AMD EPYC)."]}}